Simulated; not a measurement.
{"formula": "C4H3CuI2N2", "space_group": "P2_1/c", "property": "effective masses", "method": {"name": "r²SCAN+rVV10 without spin–orbit coupling or phonons, as the bare bands' conductivity masses, averaged over each edge's carriers at 300 K", "program": "The DFT code and BoltzTraP2 26.3.1"}, "notes": ["A carrier's mass is the harmonic mean over directions.", "The distance to the next band is the least at one k-point, among the states within 0.1 eV of the edge.", "Spin–orbit coupling on its heavy atoms can change the masses markedly.", "Coordinates of k are in the reciprocal axes of the conventional cell.", "The remaining notes are on the crystal's structure and ground state.", "r²SCAN binds monovalent Cu in halides too weakly against divalent Cu and the metal, by 0.3 to 0.5 eV for each Cu atom in our tests against measurement. So it makes the real CuCl, CuBr and CuI unstable, and halides with less Cu too stable.", "r²SCAN+rVV10 puts Cu's and Ag's filled d levels too high, so such a compound's gap is typically 0.6 to 1.1 eV too narrow, and can close."], "caution": "Some of these results are doubtful; see the notes after them.", "structure": {"cell": {"a": 4.171, "b": 13.931, "c": 12.872, "beta": 93.82}, "sites": [["Cu", "4e", 0.0021, 0.1789, 0.1753], ["C", "4e", 0.1093, 0.6939, 0.6503], ["C", "4e", 0.1266, 0.6696, 0.547], ["C", "4e", 0.1131, 0.189, 0.5014], ["C", "4e", 0.134, 0.1647, 0.3976], ["N", "4e", 0.0157, 0.7279, 0.4689], ["N", "4e", 0.0224, 0.223, 0.3204], ["H", "4e", 0.2002, 0.6454, 0.711], ["H", "4e", 0.2304, 0.6019, 0.5251], ["H", "4e", 0.2406, 0.0974, 0.3753], ["I", "4e", 0.2793, 0.0922, 0.6182], ["I", "4e", 0.4991, 0.5575, 0.3287]], "relaxed_in": "r²SCAN+rVV10", "starting_structure": "a measured one from the Crystallography Open Database"}, "values": {"electron_mass_mₑ": 3.5, "electron_masses_by_direction_mₑ": {"at 4° from c": 1.6, "along b": 6.3, "at 4° from the normal to the bc plane": 9.6}, "electron_mass_within_layers_mₑ": 2.8, "electron_density_of_states_mass_mₑ": 6.4, "effective_density_of_conduction_states_at_300_K_per_cm3": 4.1e+20, "conduction_bottom_at": "zone-boundary point k = (0.5, 0, 0)", "distance_to_the_next_conduction_band_eV": 0.0, "hole_mass_mₑ": 4.8, "hole_masses_by_direction_mₑ": {"normal to the bc plane": 2.7, "along b": 5.2, "along c": 15}, "hole_mass_within_layers_mₑ": 4.6, "hole_density_of_states_mass_mₑ": 5.3, "effective_density_of_valence_states_at_300_K_per_cm3": 3.1e+20, "valence_top_at": "near k = (0.04, 0, 0.41)", "distance_to_the_next_valence_band_eV": 0.0}, "ground_state": {"method": "r²SCAN+rVV10", "program": "dft", "energy_above_hull_meV_per_atom": 284, "magnetic_order": "none"}, "notes_on_the_results": {"notes": ["HSE06 puts the valence top at Γ, so the holes' masses may differ from these.", "The gap of these bands, 0.99 eV, is well under HSE06's with spin–orbit coupling, 1.77, so their edges may be other states than the real ones, or have other shapes."], "on_the_method": {"known_error": "We have no test on bands as narrow as its electrons' and holes', whose masses depend strongly on the functional, and whose real carriers often hop as small polarons."}}, "run_times": {"this_property": ["r²SCAN+rVV10 single point with band energies, 6 runs (48 atoms, 12 k-points): from 12 s (bands at 2 k-points) to 2.7 min (bands at 320 k-points) on 16 vCPUs (AMD EPYC), summing to 8.6 min.", "BoltzTraP2, band interpolation and Boltzmann transport (48 atoms, 12 bands, 508 irreducible k-points): 4 s on 4 vCPUs (AMD EPYC).", "Together these used 2.3 vCPU-hours."]}}